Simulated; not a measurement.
{"formula": "Ba2Mn2Bi2O", "space_group": "P6_3/mmc", "property": "relaxed structure and formation energy", "method": {"name": "r²SCAN+rVV10", "program": "our DFT code", "known_error": "On compounds with a large volume per atom in our tests, it missed measured formation enthalpies by 0.06 eV per atom and volumes by 1.7% on average. Its competing phases and elements may have used any of our builds. Put on one zero, their energies agreed within 0.13 meV per atom in nine of ten, but about one magnetic run in fifty ended in another state."}, "notes": ["A learned potential took the relaxation's first steps, and DFT finished it. No distortion of lower symmetry was looked for, except any that an order of spins or orbitals brings, so the crystal may be unstable against one.", "The values with spin–orbit coupling rest on a further run, with no atom moved and the spins started along c. All the others leave it out. In our tests on six compounds, our DFT code and VASP differed by 0.01 eV per atom on average in the coupling's effect on the formation energy.", "The hull is built from a list of measured and predicted phases of these elements, in the same method. Most of those were relaxed by a learned potential and then loosely by DFT, which in a few left the potential's cell as it was.", "In our tests the cohesive energies of 22 transition metals missed by 0.4 eV per atom on average, and a compound carries its elements' errors in proportion.", "Without spin–orbit coupling, which lowers free atoms of Tl, Pb, Bi and Po, the cohesive energy is too high.", "A label such as Ba1 counts that element's sites, in the structure's order.", "Our list of phases has no other structure of this formula, so none was compared.", "Its gap is called direct or indirect in the zone of the magnetic cell, which is twice as large as the crystal's primitive cell and folds its bands.", "Without spin–orbit coupling, the gap in r²SCAN+rVV10 of a compound of Pb, Bi or Po can be far wider than the real one, as it is in PbTe and Bi₂Te₃.", "With spin–orbit coupling a gap in r²SCAN+rVV10 is usually too narrow, so it needn't be nearer the real one than the gap without.", "r²SCAN+rVV10 can choose the wrong magnetic order, or give one to a crystal that really has none."], "caution": "Some of these results are doubtful; see the notes after them.", "structure": {"cell": {"a": 4.787, "c": 19.991}, "sites": [["Ba", "2a", 0, 0, 0], ["Ba", "2b", 0, 0, 0.25], ["Mn", "4f", "1/3", "2/3", 0.1522], ["Bi", "4f", "1/3", "2/3", 0.6137], ["O", "2c", "1/3", "2/3", 0.25]], "relaxed_in": "r²SCAN+rVV10", "before_relaxation": {"source": "a measured one from the Crystallography Open Database", "space_group": "P6_3/mmc", "cell": {"a": 4.803, "c": 20.097}, "sites": [["Ba", "2a", 0, 0, 0], ["Ba", "2b", 0, 0, 0.25], ["Mn", "4f", "1/3", "2/3", 0.1499], ["Bi", "4f", "1/3", "2/3", 0.6117], ["O", "2c", "1/3", "2/3", 0.25]]}}, "values": {"formation_energy_eV_per_atom": -1.269, "energy_above_hull_meV_per_atom": 0, "cohesive_energy_eV_per_atom": 4.03, "band_gap_eV": 0.88, "gap_is_direct": false, "least_direct_gap_eV": 1.25, "density_g_per_cm3": 6.85, "volume_Å3_per_atom": 28.33, "magnetic_order": "antiferromagnetic", "kind_of_order_is_decided_in_this_method": true, "net_moment_μB_per_formula_unit": 0.0, "formation_energy_with_spin_orbit_eV_per_atom": -1.251, "band_gap_with_spin_orbit_eV": 0.64, "dimensions_of_bonding": 3, "is_polar": false, "nearest_neighbours_Å": {"Mn–O": 1.95, "Ba–O": 2.76, "Mn–Bi": 2.87, "Ba–Bi": 3.58}, "neighbours": {"Ba1": "6 Bi at 3.58 Å and 6 Mn at 4.11 Å", "Ba2": "3 O at 2.76 Å [BaO₃ trigonal plane]", "Mn": "1 O at 1.95 Å, 3 Bi at 2.87 Å, 6 Ba (3 at 3.38 and 3 at 4.11 Å) and 1 Mn at 3.91 Å", "Bi": "3 Mn at 2.87 Å and 3 Ba at 3.58 Å [3 more Ba at 3.88 Å]", "O": "2 Mn at 1.95 Å (180° apart) and 3 Ba at 2.76 Å [OMn₂Ba₃ trigonal bipyramid]"}, "lowest_mixture_of_other_formulas": [{"formula": "BaMn2Bi2", "space_group": "I4/mmm", "share_of_atoms": 0.408, "formation_energy_eV_per_atom": -0.543, "structure_is_from": "the Materials Project"}, {"formula": "Ba2MnBi2", "space_group": "Ibam", "share_of_atoms": 0.306, "formation_energy_eV_per_atom": -0.913, "structure_is_from": "our own calculations"}, {"formula": "Ba4Mn2O7", "space_group": "Cmce", "share_of_atoms": 0.265, "formation_energy_eV_per_atom": -2.747, "structure_is_by_analogy": true}, {"formula": "Mn", "share_of_atoms": 0.02}], "energy_above_that_mixture_meV_per_atom": -39}, "measured": ["Measured at an unlisted temperature: a = 4.803 Å and c = 20.097 Å (Zeitschrift für Naturforschung B 36, 27, 1981; COD 7221469). The relaxed volume is 1.2% smaller. In the measured cell, the relaxed fractional coordinates put every atom within 0.05 Å of its measured place.", "Measured: volume 28.68 Å³/atom (diffraction)."], "notes_on_the_results": {"notes": ["Through its 3 O, Ba2 shares corners with 6 Ba (Ba–O–Ba 120°). That count leaves out Mn and Bi.", "The formation energy is relative to bcc Ba, antiferromagnetic δ-Mn (lower in r²SCAN+rVV10 than its usual form), rhombohedral Bi and O₂ molecules.", "The relaxed crystal is itself among the listed phases, one from the Materials Project, and the Materials Project or the COD lists a sample in its space group.", "In its magnetic order, a distortion strains the crystal by up to 0.4% and shifts atoms by up to 0.02 Å, which is averaged out in the structure that is given.", "Its band edges weren't searched for again with spin–orbit coupling, so its gap with that may be too wide."]}, "run_times": {"relaxation_and_ground_state": ["Our DFT code, r²SCAN+rVV10 single point (14 atoms, 50 k-points, spin-polarised): 20 s on 4 vCPUs (AMD EPYC).", "Our DFT code, r²SCAN+rVV10 single point, 12 runs (spin-polarised): from 8 s (14 atoms, 128 k-points, light settings) to 32 s (28 atoms, 64 k-points, light settings) on 16 vCPUs (AMD EPYC), summing to 3.6 min.", "Our DFT code, r²SCAN+rVV10 relaxation, 2 runs (spin-polarised, 5 steps): 18 s (14 atoms, 128 k-points) and 27 s (28 atoms, 24 k-points) on 16 vCPUs (AMD EPYC).", "Our DFT code, r²SCAN+rVV10 single point with band energies, 4 runs (28 atoms, spin-polarised): from 27 s (48 k-points, bands at 7 k-points) to 80 s (48 k-points, bands at 57 k-points) on 16 vCPUs (AMD EPYC), summing to 3.0 min.", "Our DFT code, r²SCAN+rVV10+SOC single point with band energies (28 atoms, 18 k-points, bands at 15 k-points): 9.2 min on 16 vCPUs (AMD EPYC).", "Together these used 4.4 vCPU-hours."]}}